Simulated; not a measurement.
{"formula": "Ag2BiAlS4", "space_group": "Pmn2_1", "property": "orbital make-up of the electronic states", "method": {"name": "r²SCAN, with Löwdin's projections of the states", "program": "our DFT code", "known_error": "In our tests on 61 crystals, our DFT code and VASP agreed within 0.05 eV on a centre and 1 point on a share nine times in ten, but another choice of orbitals often changes a share by 10 to 60% of itself, and typically moves a centre by 0.1 eV, or by 0.3 for an early metal's d and 0.7 for a metal's p."}, "notes": ["Our DFT code projects the states on free atoms' orbitals, made orthogonal by Löwdin's method, and our own script averages over energy, so counts and shares are approximate.", "A shell's centre is the mean energy of the middle 80% of its filled states, over all its element's atoms, and its marks are the means around their 10% and 90% points. Its count includes its share of the bonds, so a formally empty shell has one too.", "The shares of the highest filled and the lowest empty state are means over any states that are degenerate with them. Those within 0.3 eV can differ, since a flatter band nearby can outweigh that state.", "The rest of the states lies in shells that aren't named, such as most elements' outer s, or in no orbital, as between the atoms. Most metals' empty p shells aren't projected on, so their neighbours' counts and shares take in part of that weight.", "These states are calculated without spin–orbit coupling, which would split Bi 6p.", "The remaining notes are on the crystal's structure and ground state.", "r²SCAN puts Cu's and Ag's filled d levels too high, so such a compound's gap is typically 0.6 to 1.1 eV too narrow, and can close.", "With spin–orbit coupling a gap in r²SCAN is usually too narrow, so it needn't be nearer the real one than the gap without."], "structure": {"cell": {"a": 8.925, "b": 6.715, "c": 6.375}, "sites": [["Ag", "4b", 0.2522, 0.1902, 0], ["Bi", "2a", 0, 0.2893, 0.4774], ["Al", "2a", 0, 0.6643, 0.9981], ["S", "2a", 0, 0.3439, 0.8862], ["S", "2a", 0, 0.6601, 0.3584], ["S", "4b", 0.2065, 0.8218, 0.8936]], "relaxed_in": "r²SCAN", "starting_structure": "a calculated one from the Alexandria database"}, "values": {"filled_shells": {"Ag 4d": {"electrons_per_atom": 9.8, "centre_eV": -2.87, "lower_mark_eV": -4.1, "upper_mark_eV": -1.1}, "Bi 6s": {"electrons_per_atom": 1.9, "centre_eV": -10.5, "lower_mark_eV": -13.9, "upper_mark_eV": -4.0}, "Bi 6p": {"electrons_per_atom": 2.2, "centre_eV": null, "lower_mark_eV": null, "upper_mark_eV": -1.4}, "Al 3p": {"electrons_per_atom": 1.6, "centre_eV": null, "lower_mark_eV": null, "upper_mark_eV": -1.4}, "S 3p": {"electrons_per_atom": 4.8, "centre_eV": -2.82, "lower_mark_eV": -5.0, "upper_mark_eV": -0.5}}, "shares_within_0.3_eV_of_the_valence_band_top_percent": {"S 3p": 69, "Ag 4d": 23, "Bi 6p": 3, "Bi 6s": 2, "Al 3p": 1, "the rest": 3}, "shares_within_0.3_eV_of_the_conduction_band_bottom_percent": {"Bi 6p": 56, "S 3p": 18, "Al 3p": 4, "Ag 4d": 2, "Bi 6s": 1, "the rest": 18}, "shares_of_the_highest_filled_state_percent": {"S 3p": 68, "Ag 4d": 29, "Bi 6p": 1, "the rest": 3}, "shares_of_the_lowest_empty_state_percent": {"Bi 6p": 59, "S 3p": 15, "Al 3p": 5, "Ag 4d": 2, "Bi 6s": 1, "the rest": 19}}, "ground_state": {"method": "r²SCAN", "program": "our DFT code", "energy_above_hull_meV_per_atom": 56, "magnetic_order": "none"}, "notes_on_the_results": {"notes": ["Part of Bi 6p lies far down, among the s bands, which pull its lower mark down to −10.8 eV, and can pull its centre too, which comes out at −4.19 eV, so neither is given as a value.", "Part of Al 3p lies far down, among the s bands, which pull its lower mark down to −13.2 eV, and can pull its centre too, which comes out at −6.80 eV, so neither is given as a value.", "Energies are from the valence-band top, and states are counted down to −12 eV, or −17 for Bi 6s, Bi 6p, Al 3p and S 3p. A shell may have gaps between its marks, so its centre is a mean and needn't be a level. Weight in a distant band can pull a mark far out, and the centre too."]}, "run_times": {"this_property": ["Our DFT code, r²SCAN single point with density of states (16 atoms, 48 k-points, 567-point k-mesh for the density of states): 60 s on 16 vCPUs (AMD EPYC)."]}}